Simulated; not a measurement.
{"title": "On δ-ZnCl₂(100), one Zn atom takes 2 acac in exchange for the surface's halide", "sort": "ligand exchange", "process": "A model of a step in thermal atomic layer etching. Materials and reagents are varied systematically, so this pair needn't be a known or workable etch.", "surface": "δ-ZnCl₂(100). The reacting atom is one of the top Zn atoms, chosen for its low coordination. It starts with 4 Cl as neighbours, of which no Cl is terminal.", "notation": "Each energy is that of its equation's right side less the left, so it's negative where energy is released. What isn't in square brackets is a gas. acac is acetylacetonate.", "series": [{"series": "On chlorides, heavier halides and chlorinated surfaces, a metal atom takes 2 acac in exchange for the surface's halide", "what_changes": "the surface", "here": "δ-ZnCl₂(100)"}, {"series": "On δ-ZnCl₂(100), one Zn atom takes 2 of an anionic ligand in exchange for the surface's halide", "what_changes": "the ligand", "here": "acac"}, {"series": "On δ-ZnCl₂(100), one Zn atom takes one acac after another", "what_changes": "their number", "here": 2}, {"series": "On chlorides, heavier halides and chlorinated surfaces, a metal atom takes as many acac as its valence", "what_changes": "the surface", "here": "δ-ZnCl₂(100)"}], "method": {"slab": "The slab was cut from the crystal, at r²SCAN+rVV10's lattice, as a stoichiometric and nonpolar one whose ending the learned potential PET-MAD chose. Both its sides were relaxed in r²SCAN+rVV10 before its lowest atoms were held. For this record DFT relaxed all but the 25 held atoms of the slab's 72 (Zn₂₄Cl₄₈), in a periodic cell of 14.26 by 14.26 Å at 64° (1.82 nm²) that is 30 Å high.", "dft": "Plane-wave PAW DFT in our DFT code, with a cutoff of 570 eV (around which the plane waves fade out), the Γ point alone, Gaussian smearing of 0.02 eV and a dipole correction. Each gas is one molecule in a box, at the same cutoff. Structures were converged on r²SCAN+rVV10's own forces, to 0.03 eV/Å unless a doubt says otherwise, by our optimiser, in which a learned potential only chooses the next point. Each energy is then a single point with a search for lower electronic states, magnetic ones included. The values in HSE06-D3(BJ), rev-vdW-DF2, RPBE and ωB97M-V are such single points on r²SCAN+rVV10's structures, and not those methods' own minima or saddles. RPBE has no dispersion term, so can put a state that dispersion binds, as it does a large adsorbed molecule, far too high.", "search": "Each changed surface was searched with the potential PET-MAD-S 1.6, learned from r²SCAN without spin, with D3(BJ) added, in 192 to 960 relaxations from random starts, short hot dynamics, ligands placed anew and hops of anions. Only forms in which every ligand is whole and bonded to the reacting atom, and no other metal atom has moved by over 1.6 Å, were counted. Those counts include a deeper search, from new starts and with more moves of anions, for the surface with 2 acac on its Zn atom and 2 Cl fewer and the surface without its Zn atom and 2 Cl. The vacancy was also searched without the limit on moves. Molecules' shapes and spins were searched with the learned potential OrbMol-v2. DFT relaxed the lowest one or few of each, and its own lowest is given. A lower form may exist.", "crystal": "The bulk crystal is ZnCl₂ in the space group Pna2_1, relaxed in r²SCAN+rVV10, with a 4×3×4 mesh of k-points."}, "known_errors": ["This sort missed our check against the temperatures at which chlorosilanes and TiCl₄ begin to etch fluoride powders, which tests only an order. Over 17 cases, the energy of an atom's whole removal from one flat face in r²SCAN+rVV10 put 28 of 38 like pairs (74%) in the measured order, where the mark was 75% and chance gives 50%. Those cases rest on seven slabs, and no other ligand or sort of surface was tested.", "A search with twice the effort and another seed led DFT to a form of one of the changed surfaces over 0.1 eV lower in 11 of 46 repeated cases (by up to 1.33 eV). Those repeats were made without any deeper search. On halides, slabs with 1.5 to 2.1 times the atoms changed 12 cases' energies by 0.076 eV on average (2.1% of their mean size), and by at most 0.22. VASP, on the same structures and where it found the same total moments, changed 26 cases' energies by 0.035 eV on average (1.3% of their mean size), and by at most 0.18. A finer k-mesh changed 24 cases' energies by 0.007 eV on average (0.2% of their mean size), and by at most 0.08.", "With two or more ligands on the atom, one search alone can miss a far lower form. ", "Molecules and crystals passed our check of the changes between like cases, against measured or tabulated enthalpies, which include the vibrations that these energies lack. r²SCAN+rVV10's mean errors, with their shares of the enthalpies' mean size, were 0.17 eV (5%) for 19 sublimations of halides, 0.10 eV (9%) for 13 gaseous dimers and adducts, 0.31 eV (33%) for 9 gas reactions that each exchange two to four F for Cl (half of it from InF₃ alone) and 0.33 eV (35%) for 4 reactions that form gaseous acetylacetonates. In the first two groups its values mostly lie above the enthalpies. On r²SCAN+rVV10's structures the four shares were 4, 8, 50 and 52% in HSE06-D3(BJ); 11, 10, 39 and 46% in rev-vdW-DF2; 43, 42, 41 and 53% in RPBE; 4, 5, 35 and 24% in ωB97M-V.", "Energies are electronic ones, extrapolated to no smearing, with no zero-point, thermal or entropy terms and no spin–orbit coupling. They hold for this slab and coverage, and the slab's size wasn't varied for this case.", "These are differences between minima. No barrier was calculated, nor any decomposition of the ligands, and each gas is the one written molecule, though some would condense or form larger ones."], "values": [{"quantity": "energy to take up the last ligand from its acid", "definition": "[the surface with 1 acac on its Zn atom and 1 Cl fewer] + Hacac → [the surface with 2 acac on its Zn atom and 2 Cl fewer] + HCl", "eV": {"r²SCAN+rVV10": 0.59, "HSE06-D3(BJ)": 0.75, "rev-vdW-DF2": 0.71, "RPBE": 1.54, "ωB97M-V": 0.49}, "agreement": "The 4 methods with dispersion agree on the sign, and span 0.26 eV, or 44% of r²SCAN+rVV10's value. RPBE, without dispersion, has the same sign as r²SCAN+rVV10."}, {"quantity": "energy for the atom to leave with its ligands", "definition": "[the surface with 2 acac on its Zn atom and 2 Cl fewer] → [the surface without its Zn atom and 2 Cl] + Zn(acac)₂", "eV": {"r²SCAN+rVV10": 1.85, "HSE06-D3(BJ)": 1.77, "rev-vdW-DF2": 1.5, "RPBE": -0.7, "ωB97M-V": 1.99}, "agreement": "The 4 methods with dispersion agree on the sign, and span 0.49 eV, or 26% of r²SCAN+rVV10's value. RPBE, without dispersion, has the opposite sign to r²SCAN+rVV10."}, {"quantity": "energy for the atom to leave as its plain halide", "definition": "[the starting surface] → [the surface without its Zn atom and 2 Cl] + ZnCl₂", "eV": {"r²SCAN+rVV10": 2.59, "HSE06-D3(BJ)": 2.62, "rev-vdW-DF2": 2.22, "RPBE": 1.17, "ωB97M-V": 2.52}, "agreement": "The 4 methods with dispersion agree on the sign, and span 0.40 eV, or 15% of r²SCAN+rVV10's value. RPBE, without dispersion, has the same sign as r²SCAN+rVV10."}, {"quantity": "energy of the whole removal from this site", "definition": "[the starting surface] + 2 Hacac → [the surface without its Zn atom and 2 Cl] + Zn(acac)₂ + 2 HCl", "eV": {"r²SCAN+rVV10": 2.8, "HSE06-D3(BJ)": 2.97, "rev-vdW-DF2": 2.64, "RPBE": 1.86, "ωB97M-V": 2.71}, "agreement": "The 4 methods with dispersion agree on the sign, and span 0.33 eV, or 12% of r²SCAN+rVV10's value. RPBE, without dispersion, has the same sign as r²SCAN+rVV10."}, {"quantity": "energy of the vacancy's healing", "definition": "[the surface without its Zn atom and 2 Cl] → [the surface without its Zn atom and 2 Cl, with its other metal atoms free to change sites]", "eV": {"r²SCAN+rVV10": -0.78, "HSE06-D3(BJ)": -0.8, "rev-vdW-DF2": -0.72, "RPBE": -0.49, "ωB97M-V": -0.75}, "agreement": "The 4 methods with dispersion agree on the sign, and span 0.08 eV, or 10% of r²SCAN+rVV10's value. RPBE, without dispersion, has the same sign as r²SCAN+rVV10."}, {"quantity": "energy of the whole removal from the bulk crystal", "definition": "[one Zn atom's share of the bulk crystal] + 2 Hacac → Zn(acac)₂ + 2 HCl", "eV": {"r²SCAN+rVV10": 1.83, "HSE06-D3(BJ)": 1.97, "rev-vdW-DF2": 1.73, "RPBE": 1.13, "ωB97M-V": 1.76}, "agreement": "The 4 methods with dispersion agree on the sign, and span 0.24 eV, or 13% of r²SCAN+rVV10's value. RPBE, without dispersion, has the same sign as r²SCAN+rVV10."}], "notes": ["The energies of leaving and removal are to the vacancy at the atom's own site. Adding the energy of healing gives them once its neighbours have moved."], "states": {"about": "All of these are r²SCAN+rVV10's, unless a key names another method. An atom's number is its place in the cell, and a bonded neighbour is any atom within about 1.3 times the sum of the covalent radii. A slab's gap and edges are those of the whole thin slab at its k-points, surface states and underside included, so they aren't the material's own. Where a molecule has no bound empty level, its LUMO is a state of its box. The dipole is the whole cell's, and is positive where its positive end is on top. Numbers differ from state to state. Positions are those of the reacting atom, its ligands and their bonded neighbours, or of the atoms around a vacancy, with the vacuum along +z.", "each": [{"state": "the starting surface", "formula": "Zn₂₄Cl₄₈", "bonded_neighbours_Å": {"Zn21": "Cl45 2.27, Cl48 2.27, Cl63 2.29, Cl62 2.31"}, "bonds_that_tie_it_to_the_surface_Å": {"Zn21": [2.27, 2.27, 2.29, 2.31]}, "bader_charges_e": {"Zn21": 1.19}, "gap_eV": {"r²SCAN+rVV10": 3.82, "HSE06-D3(BJ)": 4.74}, "band_edges_from_the_vacuum_eV": {"r²SCAN+rVV10": {"highest_filled": -7.2, "lowest_empty": -3.38}, "HSE06-D3(BJ)": {"highest_filled": -7.83, "lowest_empty": -3.09}}, "dipole_e_Å": 0.49, "positions_Å": "Zn21 11.65 11.70 14.50; Cl45 13.78 12.43 14.23; Cl48 10.77 11.55 12.42; Cl62 10.35 13.33 15.52; Cl63 11.75 9.76 15.71"}, {"state": "the surface with 1 acac on its Zn atom and 1 Cl fewer", "formula": "Zn₂₄C₅H₇O₂Cl₄₇", "other_starts_relaxed_by_dft_lie_higher_by_eV": [0.02, 0.08, 0.3], "bonded_neighbours_Å": {"Zn21": "O72 1.97, Cl48 2.25, Cl45 2.26, Cl62 2.37"}, "bonds_that_tie_it_to_the_surface_Å": {"Zn21": [2.25, 2.26, 2.37]}, "ligands'_bonds_to_metal_atoms_Å": ["acac: O72–Zn11 2.20, O72–Zn21 1.97, O78–Zn11 1.97"], "rise_from_its_starting_place_Å": -0.15, "bader_charges_e": {"Zn21": 1.24, "O72": -1.24, "O78": -1.21, "sum over the ligands": -0.63}, "gap_eV": {"r²SCAN+rVV10": 3.67, "HSE06-D3(BJ)": 4.66}, "dipole_e_Å": 1.26}, {"state": "the surface with 2 acac on its Zn atom and 2 Cl fewer", "formula": "Zn₂₄C₁₀H₁₄O₄Cl₄₆", "other_starts_relaxed_by_dft_lie_higher_by_eV": [0.0, 0.04, 0.22], "bonded_neighbours_Å": {"Zn21": "O91 1.98, O71 2.05, O77 2.26, Cl48 2.35, Cl45 2.46"}, "bonds_that_tie_it_to_the_surface_Å": {"Zn21": [2.35, 2.46]}, "ligands'_bonds_to_metal_atoms_Å": ["acac: O71–Zn21 2.05, O77–Zn19 1.96, O77–Zn21 2.26", "acac: O85–Zn11 1.95, O85–Zn21 2.45, O91–Zn21 1.98"], "rise_from_its_starting_place_Å": 0.6, "bader_charges_e": {"Zn21": 1.37, "O71": -1.23, "O77": -1.24, "O85": -1.23, "O91": -1.22, "sum over the ligands": -1.35}, "gap_eV": {"r²SCAN+rVV10": 3.41, "HSE06-D3(BJ)": 4.29}, "band_edges_from_the_vacuum_eV": {"r²SCAN+rVV10": {"highest_filled": -5.95, "lowest_empty": -2.54}, "HSE06-D3(BJ)": {"highest_filled": -6.46, "lowest_empty": -2.17}}, "dipole_e_Å": 1.62, "positions_Å": "Zn11 12.37 8.04 14.40; Zn19 9.11 14.66 14.18; Zn21 11.39 11.84 15.10; Cl45 13.66 12.34 14.29; Cl48 10.76 11.72 12.84; O71 9.52 11.32 15.78; C72 9.00 11.79 16.82; C73 8.00 10.95 17.55; C74 9.32 13.07 17.35; C75 10.07 14.01 16.67; C76 10.56 15.24 17.34; O77 10.41 13.85 15.40; H78 8.01 9.93 17.16; H79 7.00 11.37 17.41; H80 8.21 10.94 18.62; H81 8.98 13.31 18.34; H82 11.64 15.13 17.47; H83 10.10 15.39 18.32; H84 10.41 16.12 16.72; O85 11.72 9.46 15.57; C86 11.29 9.12 16.75; C87 10.63 7.79 16.89; C88 11.43 9.93 17.87; C89 11.98 11.23 17.91; C90 12.30 11.85 19.24; O91 12.21 11.95 16.90; H92 9.80 7.73 16.18; H93 11.32 6.98 16.65; H94 10.25 7.62 17.90; H95 11.13 9.50 18.82; H96 12.15 11.17 20.07; H97 13.34 12.19 19.22; H98 11.68 12.74 19.37"}, {"state": "Hacac", "formula": "C₅H₈O₂", "bonded_neighbours_Å": {"H1": "O8 1.03"}, "bader_charges_e": {"H1": 0.65, "O8": -1.2}}, {"state": "HCl", "formula": "HCl", "bonded_neighbours_Å": {"H1": "Cl2 1.28"}, "bader_charges_e": {"H1": 0.29, "Cl2": -0.29}}, {"state": "the surface without its Zn atom and 2 Cl", "formula": "Zn₂₃Cl₄₆", "other_starts_relaxed_by_dft_lie_higher_by_eV": [0.04, 0.05, 0.1, 0.15, 0.31], "bonded_neighbours_Å": {"Cl47": "Zn15 2.44, Zn20 2.44, Zn19 2.46", "Cl44": "Zn15 2.26, Zn16 2.30", "Zn15": "Cl40 2.25, Cl41 2.26, Cl44 2.26, Cl47 2.44", "Zn19": "Cl57 2.24, Cl51 2.25, Cl55 2.25, Cl47 2.46", "Zn16": "Cl39 2.25, Cl60 2.26, Cl44 2.30, Cl59 2.32", "Zn11": "Cl38 2.26, Cl45 2.29, Cl58 2.29, Cl35 2.30", "Cl60": "Zn16 2.26, Zn9 2.28", "Zn9": "Cl33 2.26, Cl60 2.28, Cl42 2.30, Cl56 2.31"}, "gap_eV": {"r²SCAN+rVV10": 3.77, "HSE06-D3(BJ)": 4.7}, "dipole_e_Å": 0.41, "positions_Å": "Zn9 18.07 11.44 13.93; Zn11 4.97 19.63 13.51; Zn15 12.40 14.30 13.36; Zn16 15.79 14.43 14.36; Zn19 8.75 14.84 13.84; Cl44 13.97 13.02 14.37; Cl47 10.38 13.01 13.81; Cl60 17.35 13.09 15.32"}, {"state": "Zn(acac)₂", "formula": "ZnC₁₀H₁₄O₄", "bonded_neighbours_Å": {"Zn1": "O16 1.93, O8 1.93, O22 1.93, O2 1.93"}, "bader_charges_e": {"Zn1": 1.39, "O2": -1.23, "O8": -1.23, "O16": -1.23, "O22": -1.23}, "homo_lumo_gap_eV": {"r²SCAN+rVV10": 3.7, "HSE06-D3(BJ)": 4.59}, "positions_Å": "Zn1 9.70 10.37 11.34; O2 8.14 11.07 12.24; C3 8.20 11.60 13.40; C4 6.89 12.09 13.95; C5 9.37 11.75 14.17; C6 10.66 11.35 13.80; C7 11.80 11.60 14.76; O8 10.99 10.79 12.71; H9 6.99 12.54 14.93; H10 6.20 11.25 13.99; H11 6.47 12.81 13.25; H12 9.25 12.23 15.13; H13 11.48 12.09 15.67; H14 12.55 12.22 14.26; H15 12.27 10.65 15.00; O16 9.61 8.52 10.81; C17 9.77 8.15 9.61; C18 9.66 6.67 9.37; C19 10.02 8.99 8.52; C20 10.15 10.39 8.56; C21 10.43 11.14 7.29; O22 10.05 11.12 9.60; H23 9.80 6.39 8.33; H24 8.68 6.33 9.71; H25 10.41 6.16 9.99; H26 10.13 8.52 7.55; H27 11.36 11.70 7.40; H28 9.64 11.87 7.12; H29 10.50 10.48 6.42"}, {"state": "ZnCl₂", "formula": "ZnCl₂", "bonded_neighbours_Å": {"Zn1": "Cl3 2.05, Cl2 2.05"}, "bader_charges_e": {"Zn1": 1.09, "Cl3": -0.55}}, {"state": "the surface without its Zn atom and 2 Cl, with its other metal atoms free to change sites", "formula": "Zn₂₃Cl₄₆", "other_starts_relaxed_by_dft_lie_higher_by_eV": [0.44, 0.49], "bonded_neighbours_Å": {"Zn15": "Cl60 2.26, Cl59 2.27, Cl39 2.27, Cl40 2.28", "Cl60": "Zn20 2.25, Zn15 2.26", "Cl59": "Zn15 2.27, Zn19 2.27", "Zn20": "Cl60 2.25, Cl47 2.27, Cl49 2.27, Cl46 2.28", "Zn11": "Cl43 2.25, Cl45 2.27, Cl52 2.28, Cl56 2.31", "Cl45": "Zn10 2.27, Zn11 2.27", "Zn14": "Cl48 2.27, Cl38 2.28, Cl61 2.30, Cl58 2.31", "Zn10": "Cl51 2.25, Cl32 2.26, Cl45 2.27, Cl33 2.27"}, "gap_eV": {"r²SCAN+rVV10": 3.81, "HSE06-D3(BJ)": 4.74}, "dipole_e_Å": 0.57}]}, "run_times": ["r²SCAN+rVV10 relaxation in our DFT code, with the learned potential PET-MAD choosing the steps, 19 runs (69 to 98 atoms): 26 to 222 s each on 16 vCPUs (AMD EPYC, Intel Xeon).", "r²SCAN+rVV10 single point in our DFT code, with a search for lower electronic states, 19 runs (69 to 98 atoms): 45 to 259 s each on 16 vCPUs (AMD EPYC, AMD EPYC 9755, Intel Xeon, Intel Xeon 6975P-C).", "search for low forms with the learned potential PET-MAD and D3(BJ), 7 runs (69 to 98 atoms): 758 to 3,080 s each on 16 vCPUs (AMD EPYC, Intel Xeon).", "search for low forms with the learned potential PET-MAD and D3(BJ) (72 atoms): 1,075 s on 32 vCPUs (AMD EPYC).", "rev-vdW-DF2 single point in our DFT code, with a search for lower electronic states, 5 runs (69 to 98 atoms): 39 to 168 s each on 16 vCPUs (AMD EPYC, Intel Xeon).", "RPBE single point in our DFT code, with a search for lower electronic states, 5 runs (69 to 98 atoms): 20 to 122 s each on 16 vCPUs (AMD EPYC, Intel Xeon).", "HSE06-D3(BJ) single point in our DFT code, with a search for lower electronic states (72 atoms): 16 s on one H100.", "ωB97M-V single point in our DFT code, with a search for lower electronic states, 2 runs (69 to 72 atoms): 34 to 36 s each on one H200.", "HSE06-D3(BJ) single point in our DFT code, with a search for lower electronic states, 3 runs (69 to 98 atoms): 200 to 949 s each on 16 vCPUs (AMD EPYC, Intel Xeon).", "a run of our DFT code that needed more memory, 2 runs (85 to 98 atoms): 1,627 to 2,100 s each on 16 vCPUs (Intel Xeon).", "ωB97M-V single point in our DFT code, with a search for lower electronic states, 2 runs (85 to 98 atoms): 691 to 919 s each on 32 vCPUs (AMD EPYC).", "search for a molecule's low forms with the learned potential OrbMol-v2, 4 runs (2 to 29 atoms): 9 to 490 s each on 8 vCPUs (AMD EPYC).", "r²SCAN+rVV10 relaxation of a molecule in our DFT code, with the learned potential OrbMol-v2 choosing the steps, 4 runs (2 to 29 atoms): 13 to 203 s each on 16 vCPUs (AMD EPYC).", "r²SCAN+rVV10 single point of a molecule in our DFT code, with a search for lower electronic states, 3 runs (2 to 15 atoms): 37 to 48 s each on 8 vCPUs (AMD EPYC).", "rev-vdW-DF2 single point of a molecule in our DFT code, with a search for lower electronic states, 3 runs (2 to 15 atoms): 21 to 30 s each on 8 vCPUs (AMD EPYC).", "RPBE single point of a molecule in our DFT code, with a search for lower electronic states, 3 runs (2 to 15 atoms): 9 to 18 s each on 8 vCPUs (AMD EPYC).", "HSE06-D3(BJ) single point of a molecule in our DFT code, with a search for lower electronic states, 2 runs (15 to 29 atoms): 13 s each on one H200.", "ωB97M-V single point of a molecule in our DFT code, with a search for lower electronic states, 2 runs (15 to 29 atoms): 21 to 28 s each on one H200.", "HSE06-D3(BJ) single point of a molecule in our DFT code, with a search for lower electronic states, 2 runs (2 to 3 atoms): 17 to 24 s each on 8 vCPUs (AMD EPYC).", "ωB97M-V single point of a molecule in our DFT code, with a search for lower electronic states, 2 runs (2 to 3 atoms): 60 to 72 s each on 8 vCPUs (AMD EPYC).", "ωB97M-V single point in our DFT code, with a search for lower electronic states (69 atoms): 724 s on 16 vCPUs (AMD EPYC).", "r²SCAN+rVV10 single point of a molecule in our DFT code, with a search for lower electronic states (29 atoms): 42 s on 16 vCPUs (AMD EPYC).", "rev-vdW-DF2 single point of a molecule in our DFT code, with a search for lower electronic states (29 atoms): 34 s on 16 vCPUs (AMD EPYC).", "RPBE single point of a molecule in our DFT code, with a search for lower electronic states (29 atoms): 17 s on 16 vCPUs (AMD EPYC).", "HSE06-D3(BJ) single point in our DFT code, with a search for lower electronic states (69 atoms): 14 s on one H200.", "r²SCAN+rVV10 single point of the bulk crystal in our DFT code, with a search for lower electronic states (12 atoms): 8 s on 16 vCPUs (AMD EPYC).", "rev-vdW-DF2 single point of the bulk crystal in our DFT code, with a search for lower electronic states (12 atoms): 7 s on 16 vCPUs (AMD EPYC).", "RPBE single point of the bulk crystal in our DFT code, with a search for lower electronic states (12 atoms): 6 s on 16 vCPUs (AMD EPYC).", "HSE06-D3(BJ) single point of the bulk crystal in our DFT code, with a search for lower electronic states (12 atoms): 15 s on one H200.", "ωB97M-V single point of the bulk crystal in our DFT code, with a search for lower electronic states (12 atoms): 20 s on one H200."]}